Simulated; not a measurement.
{"formula": "NaNb4(PO4)6", "space_group": "R-3", "property": "orbital make-up of the electronic states", "method": {"name": "r²SCAN, with Löwdin's projections of the states", "program": "our DFT code", "known_error": "In our tests on 61 crystals, our DFT code and VASP agreed within 0.05 eV on a centre and 1 point on a share nine times in ten, but another choice of orbitals often changes a share by 10 to 60% of itself, and typically moves a centre by 0.1 eV, or by 0.3 for an early metal's d and 0.7 for a metal's p."}, "notes": ["Our DFT code projects the states on free atoms' orbitals, made orthogonal by Löwdin's method, and our own script averages over energy, so counts and shares are approximate.", "A shell's centre is the mean energy of the middle 80% of its filled states, over all its element's atoms, and its marks are the means around their 10% and 90% points. Its count includes its share of the bonds, so a formally empty shell has one too.", "What a shell has below the lowest energy that is counted, as in the 2s bands of N, O and F, is left out, so its count can be short.", "Energies are from the valence-band top, and states are counted down to −12 eV. A shell may have gaps between its marks, so its centre is a mean and needn't be a level. Weight in a distant band can pull a mark far out, and the centre too.", "The shares of the highest filled and the lowest empty state are means over any states that are degenerate with them. Those within 0.3 eV can differ, since a flatter band nearby can outweigh that state.", "The rest of the states lies in shells that aren't named, such as most elements' outer s, or in no orbital, as between the atoms. Most metals' empty p shells aren't projected on, so their neighbours' counts and shares take in part of that weight.", "The remaining notes are on the crystal's structure and ground state.", "r²SCAN can choose the wrong magnetic order, or give one to a crystal that really has none."], "caution": "The crystal's structure or ground state is in some doubt; see the notes after the results.", "values": {"filled_shells": {"Nb 4d": {"electrons_per_atom": 2.6, "centre_eV": -6.15, "lower_mark_eV": -10.3, "upper_mark_eV": -0.3}, "P 3p": {"electrons_per_atom": 1.0, "centre_eV": -8.69, "lower_mark_eV": -10.0, "upper_mark_eV": -5.8}, "O 2p": {"electrons_per_atom": 4.9, "centre_eV": -6.34, "lower_mark_eV": -9.7, "upper_mark_eV": -4.1}}, "shares_within_0.3_eV_of_the_valence_band_top_percent": {"Nb 4d": 72, "O 2p": 18, "P 3p": 4, "the rest": 6}, "shares_within_0.3_eV_of_the_conduction_band_bottom_percent": {"Nb 4d": 72, "O 2p": 18, "P 3p": 4, "the rest": 6}, "shares_of_the_highest_filled_state_percent": {"Nb 4d": 71, "O 2p": 21, "P 3p": 2, "the rest": 6}, "shares_of_the_lowest_empty_state_percent": {"Nb 4d": 71, "O 2p": 18, "P 3p": 5, "the rest": 6}, "other_spins_edge_below_the_valence_band_top_eV": 3.58, "other_spins_edge_above_the_conduction_band_bottom_eV": 0.43, "top_and_bottom_have_opposite_spins": false}, "structure": {"cell": {"a": 8.791, "c": 22.03}, "sites": [["Na", "3a", 0, 0, 0], ["Nb", "6c", 0, 0, 0.1443], ["Nb", "6c", 0, 0, 0.359], ["P", "18f", 0.003, 0.2886, 0.7495], ["O", "18f", 0.0132, 0.8129, 0.1923], ["O", "18f", 0.0291, 0.1984, 0.6943], ["O", "18f", 0.0201, 0.8283, 0.9142], ["O", "18f", 0.0341, 0.2027, 0.409]], "relaxed_in": "r²SCAN", "starting_structure": "a calculated one from the Materials Project"}, "ground_state": {"method": "r²SCAN", "program": "our DFT code", "energy_above_hull_meV_per_atom": 13, "magnetic_order": "ferromagnetic"}, "notes_on_the_results": {"notes": ["The remaining notes are on the crystal's structure and ground state.", "A distortion to a lower symmetry strains the crystal by up to 0.5% and shifts atoms by up to 0.09 Å, which is averaged out in the structure that is given.", "Without a U, the gap in r²SCAN of a compound with moments on an open d shell can be several times too narrow."]}, "run_times": {"this_property": ["Our DFT code, r²SCAN single point with density of states (35 atoms, 80 k-points, 576-point k-mesh for the density of states, spin-polarised): 10 min on 16 vCPUs (Intel Xeon)."]}}